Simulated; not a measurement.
{"formula": "AgAuO2", "space_group": "P2_1/c", "property": "point defect", "of": {"defect": "O vacancy"}, "method": {"name": "r²SCAN supercell at one k-point, searched from several starting structures in PBEsol, corrected for its size, and set against HSE06's band edges", "program": "VASP 6.6.1, with our DFT code for the band edges and the permittivity, and pydefect 0.10.1 for the correction", "known_error": "Seven anion vacancies' levels were 0.6 eV from measured ones on average; formation energies were 0.5 eV off for Schottky and Frenkel pairs, nearly all in halides, and a like calculation of neutral oxygen vacancies was 0.8 eV off."}, "notes": ["Charges from +2 to −2 were calculated, in a supercell of 64 atoms whose images lie 10.3 Å apart. There, at one mean-value k-point, away from Γ, VASP relaxed twelve defect structures with PBEsol, and then, with r²SCAN, the best at each charge that the defect held. A relaxation stops, often at its first step in the second functional, once it is predicted to gain under 4 meV more in the first or 8 meV in the second, and that gain is counted. One that runs out of steps may have up to 50 meV left. The size correction (after Kumagai and Oba) uses a static permittivity of 8.6 to 17.8 by axis.", "The remaining notes are on the crystal's structure and ground state.", "r²SCAN puts Cu's and Ag's filled d levels too high, so such a compound's gap is typically 0.8 to 1.5 eV too narrow, and can close."], "caution": "Some of these results are doubtful; see the notes after them.", "values": {"host_band_gap_eV": 1.81, "stable_charges": [0, -1, -2], "transition_levels": [{"charges": "0/-1", "above_valence_band_eV": 1.43, "below_conduction_band_eV": 0.38}, {"charges": "-1/-2", "above_valence_band_eV": 1.78, "below_conduction_band_eV": 0.03}], "formation_energy_with_fermi_level_at_valence_band_top_eV": {"0": 1.3, "-1": 2.74, "-2": 4.52}, "formation_energy_with_fermi_level_in_mid_gap_eV": 1.3, "growth_for_these_energies": {"chemical_potentials_from_elements_at_0_K_eV": {"O": -0.37}, "in_equilibrium_with": ["solid AgAu (structure by analogy)"]}, "unpaired_electrons": {"0": 0, "-1": 1, "-2": 0}, "capture_of_a_carrier": {"charge_before": -1, "captures": "hole", "zero_phonon_line_eV": 1.43, "relaxation_energy_eV": 0.25, "mean_phonon_energy_meV": 33, "huang_rhys_factor": null, "classical_barrier_to_nonradiative_capture_eV": 1.38, "emission_peak_if_radiative_eV": 1.18, "emission_width_at_300_K_eV": 0.29}}, "structure": {"cell": {"a": 5.663, "b": 3.852, "c": 5.478, "beta": 104.6}, "sites": [["Ag", "2a", 0, 0, 0], ["Au", "2d", 0.5, 0, 0.5], ["O", "4e", 0.3021, 0.2062, 0.7202]], "relaxed_in": "r²SCAN", "starting_structure": "a calculated one from the Materials Project"}, "ground_state": {"method": "r²SCAN", "program": "our DFT code", "energy_above_hull_meV_per_atom": 0, "magnetic_order": "none"}, "notes_on_the_results": {"notes": ["Aligned by the mean electrostatic potential, HSE06's valence-band top lies 0.76 eV below r²SCAN's, and its conduction-band bottom 0.30 eV above r²SCAN's, whose gap is 0.76 eV with the supercell's settings. These values leave out spin–orbit coupling, which widens the ground state's gap by 0.03 eV. Unless it is said below, a deep level stays put while those edges move, so its depth changes by that edge's shift.", "At a charge of 0, its 2 nearest Au (at first 2.01 Å away) move about 0.25 Å inwards, and its nearest Ag (at first 2.15 Å away) moves about 0.4 Å inwards. At a charge of −1, with one unpaired electron and 70% of the atoms' spin on two Au and two O, its 2 nearest Au (at first 2.01 Å away) move about 0.25 Å inwards, and its nearest Ag (at first 2.15 Å away) moves about 0.4 Å inwards. At a charge of −2, its 2 nearest Au (at first 2.01 Å away) move about 0.2 Å inwards, and its nearest Ag (at first 2.15 Å away) moves about 0.4 Å inwards.", "By these energies the crystal can't form from O₂ at 1000 K and 1 bar (−1.10 eV for O), so the growth that needs the least of that gas is taken, whether or not it is the best.", "At a charge of −1 the defect can capture a hole from the valence-band top, which frees 1.43 eV. The atoms then move, by 4.5 amu^½ Å in mass-weighted distance, and give 0.25 eV to phonons, so the emission peaks at 1.18 eV. Of that relaxation, 0.05 eV is the correction for the cell's size, mostly for the ions' polarisation beyond it. The motion and its forces are only those within the cell. By the forces that set off that motion, the phonons' mean energy is 33 meV, and so the Huang–Rhys factor is 7.7. That makes the band 0.21 eV wide at half its height in the cold, and 0.29 eV at 300 K. The two states' parabolas cross 1.4 eV up, which is the classical barrier to capture without light. Any error in HSE06's gap passes into these energies. Stiff modes rule the phonons' mean energy, and far softer ones the atoms' motion, so that Huang–Rhys factor can't be trusted. In our tests in GaN, this method's emission peaks were 0.15 to 0.9 eV too low.", "That near the conduction-band bottom, and at so high a charge, (−1/−2) may not lie in the gap at all, given the error of the correction for the cell's size.", "The level (−1/−2) lies inside r²SCAN's own conduction band, and would leave the gap if it moved with that edge to HSE06's.", "The remaining notes are on the crystal's structure and ground state.", "Only estimates put some other structures of this formula higher, so one may still be lower. They rest partly on a stored DFT result in VASP's r²SCAN, shifted by a fit to the scale of our DFT code's r²SCAN, and partly on a structure that a learned potential relaxed, and DFT didn't."]}, "run_times": {"this_property": ["Our DFT code, r²SCAN single point (8 atoms, 90 k-points): 6 s on 4 vCPUs (AMD EPYC).", "Our DFT code, HSE06 single point with band energies (8 atoms, 147 k-points, bands at 3 k-points): 68 s on 16 vCPUs (AMD EPYC).", "Our DFT code, r²SCAN single point with band energies (8 atoms, 160 k-points, bands at 4 k-points): 8 s on 4 vCPUs (AMD EPYC).", "Our DFT code, r²SCAN DFPT Γ-point phonons, permittivity and Born charges with their ground state (8 atoms, 210 k-points, further k-points of its own for the field's response): 49 s on 16 vCPUs (AMD EPYC).", "pydefect, finite-size charge corrections, 12 runs: 2 to 3 s each on 4 vCPUs, summing to 28 s.", "Its runs, timed or not, include those on the perfect crystal, and any on an element, but not those behind its hull of competing phases."]}}